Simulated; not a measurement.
{"material": "amorphous Hf₅₁Al₃₆Zr₁₃ oxide", "nominal_atomic_percent": {"Al": 12.77, "Hf": 18.09, "O": 64.54, "Zr": 4.61}, "how_its_cells_were_made": "The learned potential PET-MAD-S 1.6 cooled 6 melts of about 100 atoms (starting temperature 4000 to 4500 K) at 88 to 99 K/ps, with its pressure corrected to DFT's, to 45% of their starting temperature, and then to 300 K in a few ps. VASP, in r²SCAN+rVV10 without spin, then relaxed each glass's atoms and volume at 0 K. Springs kept the hot anions from pairing. So fast a quench leaves more disorder than a real glass has, and the composition may really crystallise or unmix.", "cell": "Number 2 of 6. One cell's values scatter about the glass's.", "atoms_in_the_cell": {"Al": 14, "Hf": 18, "O": 65, "Zr": 4}, "structure": {"method": "A learned potential's quench, last relaxed in r²SCAN+rVV10 by our DFT code.", "cubic_cell_side_angstrom": 10.561, "positions_angstrom": {"Al": [[7.58, 2.54, 4.29], [2.15, 10.44, 2.84], [10.37, 3.38, 0.6], [2.24, 3.4, 5.71], [2.89, 6.7, 9.88], [5.3, 4.62, 10.38], [6.93, 7.83, 0.54], [2.58, 9.31, 8.11], [6.17, 4.15, 2.7], [3.22, 4.49, 2.85], [8.08, 5.4, 8.81], [8.87, 2.45, 7.18], [4.23, 9.3, 5.21], [2.93, 3.44, 10.5]], "Hf": [[7.4, 0.34, 9.43], [0.69, 0.91, 9.21], [5.65, 3.75, 7.55], [4.63, 1.71, 4.81], [9.78, 8.57, 9.88], [5.74, 7.43, 8.06], [9.42, 8.06, 6.2], [9.04, 5.85, 1.35], [3.96, 1.38, 8.34], [2.48, 6.49, 7.03], [1.46, 10.53, 5.63], [10.48, 2.66, 3.9], [1.2, 7.7, 1.81], [0.45, 4.54, 8.56], [9.52, 0.36, 1.79], [4.3, 9.36, 0.36], [7.95, 5.15, 5.71], [6.74, 8.36, 3.6]], "O": [[7.92, 9.19, 0.01], [0.09, 9.38, 1.2], [3.87, 10.07, 9.06], [7.99, 9.87, 2.68], [1.52, 6.23, 8.86], [2.71, 8.94, 6.31], [5.47, 7.7, 10.11], [4.45, 3.3, 9.37], [6.57, 1.85, 5.57], [4.51, 5.8, 7.17], [4.69, 8.0, 3.97], [7.63, 4.23, 3.7], [7.7, 3.73, 7.62], [5.97, 1.66, 8.26], [3.7, 5.32, 10.47], [1.6, 8.84, 3.43], [10.3, 9.77, 5.75], [5.81, 8.99, 1.73], [5.23, 8.22, 6.32], [9.4, 6.31, 5.07], [7.55, 7.09, 2.05], [3.88, 2.69, 6.64], [9.01, 3.07, 5.48], [2.86, 6.01, 5.1], [8.23, 0.84, 7.42], [1.11, 9.38, 9.14], [2.07, 5.89, 2.61], [0.06, 1.68, 0.53], [8.09, 6.69, 10.15], [9.26, 4.41, 10.18], [6.6, 9.42, 8.21], [2.47, 1.86, 9.68], [5.72, 10.35, 4.19], [2.78, 7.91, 0.55], [4.83, 5.14, 3.23], [1.25, 4.02, 10.37], [1.15, 1.97, 5.49], [0.69, 0.91, 3.07], [5.96, 2.33, 3.14], [6.23, 5.18, 9.01], [10.51, 6.9, 0.34], [4.62, 0.25, 6.38], [0.81, 7.21, 6.18], [10.08, 3.97, 2.22], [1.87, 4.44, 7.11], [3.39, 3.32, 1.59], [7.76, 9.01, 5.36], [6.87, 6.61, 4.61], [5.66, 0.39, 0.13], [7.9, 1.24, 0.82], [0.9, 4.25, 4.65], [9.51, 5.36, 7.67], [3.3, 3.24, 4.26], [5.97, 4.41, 5.69], [10.2, 6.78, 2.78], [8.78, 1.66, 3.36], [9.3, 8.2, 8.07], [6.49, 4.43, 1.04], [7.36, 6.5, 7.25], [3.14, 0.22, 4.33], [9.46, 0.09, 9.52], [3.44, 7.69, 8.47], [2.02, 0.51, 7.53], [3.25, 10.49, 1.55], [10.38, 2.51, 8.15]], "Zr": [[4.93, 6.21, 5.05], [6.43, 0.49, 2.01], [6.71, 10.43, 6.39], [0.83, 6.19, 4.36]]}}, "density": {"method": "The volume that VASP's r²SCAN+rVV10 gave after the learned potential's quench.", "known_error": "It was 4% from the measured density (root mean square) in 45 oxide glasses and dense films.", "g_per_cm3": 7.04}, "thermal_conductivity": {"method": "Calculated by the harmonic theory of Allen and Feldman, in r²SCAN+rVV10 without spin, by our plane-wave PAW DFT code. That relaxed the cell's atoms again at its volume, to 0.003 eV/Å, and found its force constants by perturbation theory, at 500 eV and Γ. They were interpolated to 4×4×4 wavevectors, with the long-ranged forces of the Born charges. A mode's diffusivity sums its couplings to the others by the heat flux, and we gave that sum's delta function a Gaussian's standard deviation of 1.3 meV, which is four spacings of the lower half of the modes. The modes have Bose–Einstein statistics, and the structure is frozen at every temperature. Anharmonicity, the long free paths of sound waves, any electrons' heat and a film's interfaces are left out.", "known_error": "It usually reads low, and it failed its check on films. For about 55 bulk oxide glasses at room temperature, it gave a median 0.8 of the measured value, and 0.65 to 1.1 for eight in ten. About a quarter of those were measured as diffusivities, which we multiplied by our own heat capacities. For 19 oxide and nitride films the median was 0.8 too, but that range was 0.5 to 1.6, and it predicted the changes between one laboratory's films no better than assuming none. In–Zn and In–Ga–Zn oxides read 0.45 to 0.75, and no oxide of Hf or Zr could be checked. Other temperatures are nearly unchecked, and the cold values can be much lower still, as Si₃N₄'s was at 100 K.", "at_300_k_w_per_m_k": 0.874, "along_x_y_and_z_at_300_k_w_per_m_k": [0.882, 0.821, 0.92], "by_temperature_w_per_m_k": {"100 K": 0.388, "150 K": 0.56, "200 K": 0.697, "250 K": 0.799, "300 K": 0.874, "400 K": 0.971, "500 K": 1.03, "600 K": 1.06}}, "dielectric_response": {"method": "Perturbation theory in r²SCAN+rVV10 by our DFT code, on a shifted 2×2×2 mesh, with the ions' part from the harmonic modes at Γ. One soft mode can dominate that part in a cell.", "known_error": "These weren't themselves checked against measurements. In 356 oxide cells both constants were a median 2% above those of a method in VASP, whose static constant erred by about 25% against measured oxides. That one was 1.6 to 1.8 times too high for five of nine films with much La or Zr, and only 0.4 to 0.6 of the four highest measured constants, those of Nb₂O₅, SrTa₂O₆, LaLuO₃ and a bismuth borate.", "electronic_dielectric_constant": 3.92, "static_dielectric_constant": 17.4, "mean_born_charges_e": {"Al": 2.94, "Hf": 4.87, "O": -2.27, "Zr": 4.75}}, "run_times": ["r²SCAN+rVV10 relaxation, perturbation theory with a field and Allen–Feldman sums in our DFT code (101 atoms): 660 s on 16 vCPUs (AMD EPYC)."]}